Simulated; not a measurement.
{"formula": "CaNi(SeO4)2", "space_group": "R-3", "property": "electronic permittivity and Born charges", "method": {"name": "HSE06 perturbation theory, with the ions held, on the structure from r²SCAN+U (U = 2.4 eV on Ni), in its magnetic order", "program": "dft", "known_error": "In our tests of HSE06 on 15 magnetic insulators, beside four in which it gave no value or didn't finish, the electronic permittivity was typically 6% from the measured one, and no crystal's mean error was much over 10%, except in two compounds of Eu, whose values were 20 and 51% too high."}, "notes": ["The indices and the reflectance, at normal incidence, hold well below the gap and above the vibrations, and the polarisability is by Clausius and Mossotti's relation. A single permittivity is a mean over directions, and the single index and the reflectance follow from the mean electronic permittivity. The principal indices are listed lowest first, and the birefringence is their spread.", "Tensors have x along a and y in the plane of a and b, and a Born tensor is that of the atom at its site's listed position, with a row for each direction of the field. An element's sites are numbered in the structure's order.", "The remaining notes are on the crystal's structure and ground state.", "In our tests on oxides of divalent Mn or Ni, the gap in r²SCAN with a U was mostly too narrow, by up to 1.8 eV.", "r²SCAN+U can choose the wrong magnetic order, or give one to a crystal that really has none."], "caution": "Some of these results are doubtful; see the notes after them.", "values": {"electronic_permittivity": 3.22, "refractive_index": 1.79, "principal_refractive_indices": [1.761, 1.81, 1.81], "birefringence": 0.049, "reflectance_below_the_gap": 0.081, "electronic_polarisability_Å3_per_formula_unit": 14.7, "electronic_permittivity_tensor": [[3.28, 0, 0], [0, 3.28, 0], [0, 0, 3.1]], "born_charges_e": [{"site": "Ca", "mean": 2.58, "tensor": [[2.65, -0.09, 0], [0.09, 2.65, 0], [0, 0, 2.44]]}, {"site": "Ni", "mean": 2.35, "tensor": [[2.32, 0.48, 0], [-0.48, 2.32, 0], [0, 0, 2.41]]}, {"site": "Se", "mean": 3.47, "tensor": [[3.52, -0.28, 0], [0.28, 3.52, 0], [0, 0, 3.38]]}, {"site": "O1", "mean": -1.43, "tensor": [[-1.26, 0.03, 0], [-0.03, -1.26, 0], [0, 0, -1.77]]}, {"site": "O2", "mean": -1.5, "tensor": [[-1.57, 0.4, 0.41], [0.36, -1.59, -0.17], [0.39, -0.2, -1.34]]}]}, "structure": {"cell": {"a": 4.87, "c": 21.099}, "sites": [["Ca", "3a", 0, 0, 0], ["Ni", "3b", 0, 0, 0.5], ["Se", "6c", 0, 0, 0.2465], ["O", "6c", 0, 0, 0.3246], ["O", "18f", 0.0046, 0.3282, 0.7748]], "relaxed_in": "r²SCAN+U (U = 2.4 eV on Ni)", "starting_structure": "a calculated one from the Alexandria database"}, "ground_state": {"method": "r²SCAN+U", "program": "dft", "energy_above_hull_meV_per_atom": 91, "magnetic_order": "ferromagnetic", "kind_of_order_is_decided_in_this_method": false}, "notes_on_the_results": {"notes": ["The structure's stability wasn't tested in HSE06. In r²SCAN+U a vibration at Γ is imaginary, at 63i cm⁻¹.", "The remaining notes are on the crystal's structure and ground state.", "The magnetic order is undecided, since the lowest states are too close to rank with confidence.", "The gap depends on the order: in r²SCAN+U and on the same k-points, another state, with opposed spins and no net moment, has a gap that is 0.06 eV wider."]}, "run_times": {"this_property": ["HSE06 single point (12 atoms, 25 k-points, spin-polarised): 20 s on 16 vCPUs (Intel Xeon).", "HSE06 DFPT permittivity and Born charges with their ground state (12 atoms, 25 k-points, further k-points of its own for the field's response, spin-polarised): 78 s on 16 vCPUs (AMD EPYC).", "Together these used 26 vCPU-minutes."]}}